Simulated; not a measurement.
{"formula": "Ca3MnN4", "space_group": "Pmn2_1", "property": "electric field gradients and quadrupole couplings", "method": {"name": "r²SCAN", "program": "dft", "known_error": "In our tests on 74 crystals, none a known magnet or with a U, 83 quadrupole couplings lay typically 10% from the measured ones, but small ones can be far off, and in four salts with nearly degenerate d orbitals Fe's Mössbauer splittings were mostly 1.6 to 3 times too large."}, "notes": ["The gradients are for atoms at rest. Vzz is the tensor's principal value of largest size. A coupling is the size of eQVzz/h, for the isotope's tabulated quadrupole moment Q (Stone, IAEA, INDC(NDS)-0833, 2021). A site's number counts its element's sites in the structure's order.", "The gradients are those of the magnetic state, whose order, uneven filling of the orbitals or slight distortion can give a site a gradient or an asymmetry that the structure's symmetry forbids. Where it makes a site's atoms differ, the largest is given. An NQR line leaves out the hyperfine field of that order, which would split it.", "The remaining notes are on the crystal's structure and ground state.", "r²SCAN can give a metal moments that are too large, or that the real one lacks, and can choose the wrong order."], "caution": "Some of these results are doubtful; see the notes after them.", "values": {"sites": {"Ca1": {"Vzz_1e21_V_per_m2": -0.64, "asymmetry": 0.83, "isotope": "43Ca", "quadrupole_coupling_size_MHz": 0.636, "highest_NQR_line_MHz": 0.126}, "Ca2": {"Vzz_1e21_V_per_m2": 1.78, "asymmetry": 0.68, "isotope": "43Ca", "quadrupole_coupling_size_MHz": 1.75, "highest_NQR_line_MHz": 0.357}, "Mn": {"Vzz_1e21_V_per_m2": -5.84, "asymmetry": 0.11, "Vzz_axis": "at 62° to its shortest bond (to N)", "isotope": "55Mn", "quadrupole_coupling_size_MHz": 46.6, "highest_NQR_line_MHz": 13.9}, "N1": {"Vzz_1e21_V_per_m2": 2.01, "asymmetry": 0.5, "isotope": "14N", "quadrupole_coupling_size_MHz": 0.995, "highest_NQR_line_MHz": 0.871}, "N2": {"Vzz_1e21_V_per_m2": 2.58, "asymmetry": 0.66, "isotope": "14N", "quadrupole_coupling_size_MHz": 1.28, "highest_NQR_line_MHz": 1.17}, "N3": {"Vzz_1e21_V_per_m2": -1.92, "asymmetry": 0.79, "isotope": "14N", "quadrupole_coupling_size_MHz": 0.947, "highest_NQR_line_MHz": 0.897}}}, "structure": {"cell": {"a": 7.446, "b": 6.451, "c": 5.141}, "sites": [["Ca", "2a", 0, 0.1396, 0], ["Ca", "4b", 0.2415, 0.3263, 0.5009], ["Mn", "2a", 0, 0.8183, 0.4473], ["N", "2a", 0, 0.0863, 0.5173], ["N", "2a", 0, 0.8093, 0.1164], ["N", "4b", 0.2006, 0.6931, 0.5319]], "relaxed_in": "r²SCAN", "starting_structure": "a guess, made by putting other elements into a known structure and scaling its cell"}, "ground_state": {"method": "r²SCAN", "program": "dft", "energy_above_hull_meV_per_atom": 111, "magnetic_order": "ferromagnetic", "kind_of_order_is_decided_in_this_method": false}, "notes_on_the_results": {"notes": ["Among the atoms of Mn, Vzz lies along 2 different directions.", "By Löwdin's projections, Mn's d orbitals hold 5.36 electrons, and dxy + dx²−y² − (dxz + dyz)/2 − dz² is −0.20, with z along the axis of Vzz. These counts move charge from anions to cations, so they compare only between sites with like neighbours, and to about 0.03 electron. A positive imbalance makes Vzz more positive, but uneven p orbitals, which aren't counted, often outweigh it.", "At Ca1, Ca2, N1, N2 and N3, a coarser mesh of k-points may change the gradient by up to a quarter, or by 0.04 × 10²¹ V/m² where it is small.", "Where the asymmetry is near 1, Vzz's sign and axis say little.", "The remaining notes are on the crystal's structure and ground state.", "The magnetic order is undecided, since the lowest states are too close to rank with confidence.", "Without a U, r²SCAN may turn an insulating nitride with moments into a metal: in our tests HSE06 opened a gap of over 0.3 eV in 12 of 40 such metals."]}, "run_times": {"this_property": ["r²SCAN single point with electric field gradients, 2 runs (16 atoms, spin-polarised): 59 s (350 k-points) and 1.8 min (756 k-points) on 16 vCPUs (AMD EPYC).", "r²SCAN single point (16 atoms, 360 k-points, spin-polarised): 69 s on 16 vCPUs (AMD EPYC).", "Together these used 63 vCPU-minutes."]}}